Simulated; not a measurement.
{"formula": "MnTa3(PO4)6", "space_group": "P1", "property": "refractive index and optical absorption", "method": {"name": "r²SCAN+U by independent particles, moved to HSE06's gap, without excitons, local fields, phonons or spin–orbit coupling", "program": "dft", "known_error": "We have no test on magnets, and in our tests on 54 other crystals with direct gaps over 1.2 eV, it missed the refractive index measured below the gap by 3% on average."}, "notes": ["The onsets share the error of HSE06's gap. In our tests on 44 magnetic insulators of 3d metals, HSE06 missed the measured gap, mostly an edge of absorption, by 0.7 eV on average, and was usually too wide.", "Coordinates of k are in the reciprocal axes of the conventional cell.", "The remaining notes are on the crystal's structure and ground state.", "In our tests on oxides, the gap in r²SCAN with a U missed measured ones by 0.5 eV on average, and was about as often too wide as too narrow.", "r²SCAN+U can choose the wrong magnetic order, or give one to a crystal that really has none.", "With a U, an order of the d orbitals can distort a crystal far more than it really does."], "caution": "Some of these results are doubtful; see the notes after them.", "values": {"refractive_index_at_long_wavelengths": 1.71, "electronic_permittivity": 2.93, "refractive_index_at_589_nm": 1.74, "refractive_index_at_589_nm_by_polarisation": {"at 58° from c": 1.73, "at 40° from b": 1.73, "at 30° from a": 1.76}, "birefringence_at_long_wavelengths": 0.026, "birefringence_at_589_nm": 0.03, "abbe_number": 34, "onset_of_direct_absorption_at_1_per_μm_eV": 4.2, "onset_above_band_gap_eV": 1.17, "onset_of_direct_absorption_at_10_per_μm_eV": 6.01, "direct_absorption_at_589_nm_per_μm": 0, "efficiency_of_an_ideal_solar_cell_0.5_μm_thick_by_direct_absorption_percent": 0.5}, "structure": {"cell": {"a": 8.564, "b": 8.609, "c": 8.881, "alpha": 90.75, "beta": 118.04, "gamma": 119.62}, "sites": [["Mn", "1a", 0, 0, 0], ["Ta", "1a", 0.4223, 0.7106, 0.1376], ["Ta", "1a", 0.4279, 0.2131, 0.6456], ["Ta", "1a", 0.994, 0.4969, 0.4938], ["P", "1a", 0.2038, 0.8223, 0.3146], ["P", "1a", 0.2055, 0.8906, 0.823], ["P", "1a", 0.4881, 0.3808, 0.311], ["P", "1a", 0.4964, 0.6107, 0.8161], ["P", "1a", 0.9292, 0.3204, 0.8211], ["P", "1a", 0.93, 0.1045, 0.308], ["O", "1a", 0.0434, 0.8916, 0.8474], ["O", "1a", 0.0459, 0.8399, 0.1591], ["O", "1a", 0.082, 0.6379, 0.3487], ["O", "1a", 0.0854, 0.7288, 0.6521], ["O", "1a", 0.1132, 0.505, 0.9817], ["O", "1a", 0.1255, 0.1358, 0.4805], ["O", "1a", 0.2848, 0.5585, 0.6462], ["O", "1a", 0.3195, 0.2066, 0.1519], ["O", "1a", 0.3431, 0.074, 0.7952], ["O", "1a", 0.3449, 0.9855, 0.4909], ["O", "1a", 0.3618, 0.8647, 0.9824], ["O", "1a", 0.3634, 0.8122, 0.2854], ["O", "1a", 0.4683, 0.5495, 0.2817], ["O", "1a", 0.4676, 0.6095, 0.9753], ["O", "1a", 0.4936, 0.3529, 0.4842], ["O", "1a", 0.5118, 0.442, 0.7907], ["O", "1a", 0.6803, 0.7925, 0.8424], ["O", "1a", 0.7101, 0.4461, 0.3486], ["O", "1a", 0.7178, 0.2771, 0.7951], ["O", "1a", 0.7289, 0.9186, 0.2735], ["O", "1a", 0.9054, 0.2644, 0.3435], ["O", "1a", 0.919, 0.3635, 0.6497], ["O", "1a", 0.9517, 0.1085, 0.1485], ["O", "1a", 0.9535, 0.1617, 0.8423]], "relaxed_in": "r²SCAN+U (U = 1.7 eV on Mn)", "starting_structure": "a guess, made by putting other elements into another crystal's structure, and relaxing or resizing it with learned potentials"}, "ground_state": {"method": "r²SCAN+U", "program": "dft", "energy_above_hull_meV_per_atom": 0, "magnetic_order": "ferromagnetic", "kind_of_order_is_decided_in_this_method": false}, "notes_on_the_results": {"notes": ["Every transition is moved up by 1.64 eV, which makes the least direct gap 3.09 eV, as in HSE06. The band gap in HSE06 is 3.04 eV, and without phonons nothing is absorbed between the two.", "The transition across r²SCAN+U's least direct gap, at a point near k = (0.27, −0.2, 0.2), is forbidden or nearly so: its Kane energy 2|p|²/m is under 0.01 eV. No transition at that point up to 3.0 eV higher has a mean Kane energy of 1 eV.", "Direct absorption that is under 1 per μm, but can still matter in a thick piece, begins at the least direct gap of 3.09 eV.", "Some polarisation reaches 1 per μm at 3.11 eV, but from 3.17 to 4.19 eV none does, and only at 4.22 eV do they all. The first polarisation lies at 49° from c and the last at 36° from b, 74° apart. In between, the strongest absorption falls back to 0.00 per μm, at 3.43 eV.", "Up to 10 eV, the mean ε₂, smoothed, has peaks of 0.39 at 4.4 eV, 0.36 at 5.0 eV and 3.8 at 6.9 eV.", "Sunlight (AM1.5G) offers 1.7 mA/cm² above the band gap of 3.04 eV, of which a film 500 nm thick on a mirror, with no reflection at its front, absorbs 0.2 by direct transitions. With only the radiative loss of a perfect absorber with that gap, a film's efficiency would be 0.5%. That is as uncertain as the absorption near the edge.", "The shift exceeds the gap that it corrects, so the strength of the absorption near the edge is uncertain. Where that absorption is strong, the index is uncertain too, even at long wavelengths. In a magnet one shift for all transitions is crude, and those within an ion's own shell, which colour many such crystals, are missing.", "A weaker band lies below the main absorption, and the onset at 1 per μm may be either's.", "The remaining notes are on the crystal's structure and ground state.", "The crystal's relaxation began in space group R3 with 34 atoms in the primitive cell, and didn't keep that symmetry.", "The magnetic order is undecided, since the lowest states are too close to rank with confidence. The spins lie 8.6 Å or more apart and hardly couple, so they would be paramagnetic at all but the lowest temperatures.", "The gap depends on the order: in r²SCAN+U and on the same k-points, another state, with opposed spins and no net moment, has a gap that is 0.08 eV wider."]}, "run_times": {"this_property": ["HSE06 single point with band energies (34 atoms, 3×3×3 k-mesh, bands at 11 k-points, spin-polarised): 2.7 min on 32 vCPUs (AMD EPYC).", "r²SCAN+U single point with independent-particle optics, 2 runs (34 atoms, 120 k-points, spin-polarised): 5.4 min (1 k-point for the optics, 64 empty bands) and 43 min (122 empty bands) on 16 vCPUs (AMD EPYC).", "Together these used 14 vCPU-hours."]}}